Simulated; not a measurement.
{"formula": "Co3V2O8", "space_group": "Cmc2_1", "property": "band gap and magnetic moments under pressure", "method": {"name": "r²SCAN+U (U = 2.3 eV on Co and 1 eV on V), from cells of slightly less and more volume with the shape and atoms relaxed, at 0 K", "program": "dft", "known_error": "In our tests of r²SCAN on nine mostly stiff crystals without moments, the gap's dE/d ln V was on average 1.0 eV from the measured one and its dE/dP 7 meV per GPa, though a soft crystal's error per GPa can be many times that, and those tests say nothing of a magnet's slopes."}, "notes": ["The remaining notes are on the crystal's structure and ground state.", "The crystal's structure is within 0.1 Å of space group Cmce.", "In our tests on oxides, the gap in r²SCAN with a U missed measured ones by 0.5 eV on average, and was about as often too wide as too narrow.", "r²SCAN+U can choose the wrong magnetic order, or give one to a crystal that really has none.", "With a U, an order of the d orbitals can distort a crystal far more than it really does."], "structure": {"cell": {"a": 6.023, "b": 11.518, "c": 8.294}, "sites": [["Co", "4a", 0, 0.2482, 0], ["Co", "8b", 0.2496, 0.3834, 0.2484], ["V", "4a", 0, 0.1273, 0.3815], ["V", "4a", 0, 0.3725, 0.6189], ["O", "4a", 0, 0.0003, 0.7745], ["O", "4a", 0, 0.2484, 0.247], ["O", "4a", 0, 0.2502, 0.7521], ["O", "4a", 0, 0.4983, 0.7294], ["O", "8b", 0.23, 0.3687, 0.4995], ["O", "8b", 0.2305, 0.1333, 0.5004]], "relaxed_in": "r²SCAN+U (U = 2.3 eV on Co and 1 eV on V)", "starting_structure": "a measured one from the Crystallography Open Database"}, "values": {"gap_slope_with_pressure_meV_per_GPa": -28.2, "gap_slope_with_log_volume_eV": 3.7, "least_direct_gap_slope_with_log_volume_eV": 2.99, "log_moment_slope_with_log_volume": -0.01, "hydrostatic_bulk_modulus_GPa": 131}, "measured": ["The measured bulk modulus is 122 GPa, with its pressure derivative fixed at 4, by high-pressure x-ray diffraction, on a powder (Sánchez-Martín et al., The Journal of Physical Chemistry C, 2023).", "A bulk modulus that is fitted to volumes under pressure depends on how fast the fit lets it rise with pressure, and can be off by several per cent. At room temperature it also tends to lie below its value at 0 K.", "Measured on Co3V2O8 (Cmce): bulk modulus 122 GPa (powder, high-pressure X-ray diffraction to 9.3 GPa)."], "ground_state": {"method": "r²SCAN+U", "program": "dft", "energy_above_hull_meV_per_atom": 0, "band_gap_eV": 2.43, "magnetic_order": "ferromagnetic"}, "notes_on_the_results": {"notes": ["With 2% less and more volume (steps of 0.02 in ln V), and the shape and atoms relaxed, in the same magnetic order, the pressure changes by +2.73 and −2.53 GPa, which is a bulk modulus of 131 GPa. Each 1% of volume changes a by 0.40%, b by 0.30% and c by 0.30%.", "The r²SCAN+U gap changes by −80 meV when squeezed and by +68 meV when stretched, so dE/d ln V is 3.70 eV and dE/dP is −28.2 meV per GPa.", "The least direct gap changes by −60 meV when squeezed and by +59 meV when stretched, so its dE/d ln V is 2.99 eV and its dE/dP is −22.8 meV per GPa.", "The integral of the spin density's size, which is 0.70 μB per atom, changes by +0.02% when squeezed and by −0.02% when stretched, so d ln m/d ln V is −0.01. The net moment doesn't change.", "The remaining notes are on the crystal's structure and ground state.", "The crystal's relaxation began in space group Cmce with 26 atoms in the primitive cell, and didn't keep that symmetry."]}, "run_times": {"this_property": ["r²SCAN+U relaxation in a fixed cell, 6 runs (26 atoms, 144 k-points, spin-polarised): from 56 s (1 step) to 3.0 min (5 steps) on 16 vCPUs (AMD EPYC), summing to 12 min.", "r²SCAN+U single point with band energies, 3 runs (26 atoms, 144 k-points, bands at 40 k-points, spin-polarised): 43 to 54 s each on 16 vCPUs (AMD EPYC), summing to 2.5 min.", "Together these used 3.9 vCPU-hours."]}}